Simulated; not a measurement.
{"formula": "Ta3O6N", "space_group": "Cm", "property": "point defect", "of": {"defect": "O vacancy", "site": ["O", "2a", 0.9689, 0, 0.5671]}, "method": {"name": "HSE06 supercell at one k-point, with the atoms held where r²SCAN left them after a search in PBEsol, and corrected for its size", "program": "VASP 6.6.1, with our DFT code for the band gap and the permittivities, and pydefect 0.10.1 for the correction", "known_error": "Seven anion vacancies' levels were 0.5 eV from measured ones on average."}, "notes": ["A shallow level's depth isn't the hybrid's own, since the model takes its mass and permittivity from the study in r²SCAN. In such a compound of Ta, HSE06's gap may be too wide as well as too narrow, and the levels' depths err with it.", "The remaining notes are on the crystal's structure and ground state.", "The gap in r²SCAN is typically 20 to 30% too narrow, by our tests."], "caution": "Some of these results are doubtful; see the notes after them.", "structure": {"cell": {"a": 20.724, "b": 3.855, "c": 11.924, "beta": 120}, "sites": [["Ta", "2a", 0, 0, 0], ["Ta", "2a", 0.0238, 0, 0.7457], ["Ta", "2a", 0.1027, 0, 0.3717], ["Ta", "2a", 0.2098, 0, 0.7411], ["Ta", "2a", 0.6284, 0, 0.0036], ["Ta", "2a", 0.7354, 0, 0.3705], ["Ta", "2a", 0.8113, 0, 0.0002], ["Ta", "2a", 0.8391, 0, 0.7391], ["Ta", "2a", 0.9199, 0, 0.373], ["O", "2a", 0.0184, 0, 0.3846], ["O", "2a", 0.0474, 0, 0.1844], ["O", "2a", 0.1269, 0, 0.7587], ["O", "2a", 0.1661, 0, 0.5629], ["O", "2a", 0.2104, 0, 0.37], ["O", "2a", 0.2946, 0, 0.9596], ["O", "2a", 0.3216, 0, 0.7477], ["O", "2a", 0.4187, 0, 0.3721], ["O", "2a", 0.5175, 0, 0.0019], ["O", "2a", 0.5477, 0, 0.7915], ["O", "2a", 0.6287, 0, 0.3742], ["O", "2a", 0.6715, 0, 0.1816], ["O", "2a", 0.7153, 0, 0.9959], ["O", "2a", 0.7904, 0, 0.559], ["O", "2a", 0.8199, 0, 0.3586], ["O", "2a", 0.8718, 0, 0.1776], ["O", "2a", 0.8957, 0, 0.9591], ["O", "2a", 0.9689, 0, 0.5671], ["N", "2a", 0.0923, 0, 0.969], ["N", "2a", 0.7481, 0, 0.7832], ["N", "2a", 0.9438, 0, 0.7915]], "relaxed_in": "r²SCAN", "starting_structure": "a calculated one from the Materials Project"}, "values": {"host_band_gap_eV": 3.33, "stable_charges": [2, 1, 0], "further_charges_may_be_stable": true, "transition_levels": [{"charges": "+2/+1", "above_valence_band_eV": 3.31, "below_conduction_band_eV": 0.01, "kind": "shallow donor"}, {"charges": "+1/0", "above_valence_band_eV": 3.33, "below_conduction_band_eV": 0.0, "kind": "shallow donor"}]}, "ground_state": {"method": "r²SCAN", "program": "our DFT code", "energy_above_hull_meV_per_atom": 9, "magnetic_order": "none"}, "notes_on_the_results": {"notes": ["By its imaginary polar vibration the perfect crystal would distort at 0 K, and these numbers are for the undistorted form.", "Charges from +2 to 0 were calculated, in a supercell of 90 atoms whose images lie 11.6 Å apart. There, at one mean-value k-point, away from Γ, VASP relaxed seven defect structures with PBEsol, and then, with r²SCAN, the best at each charge that the defect held. A relaxation stops, often at its first step in the second functional, once it is predicted to gain under 4 meV more in the first or 8 meV in the second, and that gain is counted. One that runs out of steps may have up to 50 meV left. The size correction (after Kumagai and Oba) uses a static permittivity taken as 28 to 167 by axis. In our DFT code's perturbation theory with r²SCAN a polar vibration is imaginary, at 35i cm⁻¹, so the crystal has no static permittivity of its own, and that vibration is taken as real and very soft. Of three sites it is on the one that is lowest at a charge of +2, by 0.33 and 1.25 eV in PBEsol. Its other charges were started only there, and on another site its levels may differ. Of the 18 sites that O has, only three were calculated.", "VASP then ran HSE06 on two of the defect's structures and on the perfect cell, with the atoms held. Those are the states that were stable in r²SCAN or might become so, and the hybrid hasn't tested any other charge. The valence-band top is the perfect cell's highest level, moved by r²SCAN's step from its k-point to the true top, and the gap of 3.3 eV is HSE06's by our DFT code. These values leave out spin–orbit coupling, which narrows the ground state's gap by 0.02 eV.", "As the Fermi level rises through the gap, the defect's charge goes from +2 to +1, then 0. (+2/+1) is shallow: no deeper state of its electron was found, and a hydrogen-like model with a calculated band mass of 0.85 free-electron masses binds it by roughly 0.014 eV. (+1/0) is shallow: no deeper state of its electron was found, and a hydrogen-like model with a calculated band mass of 0.85 free-electron masses binds it by under 0.01 eV. No negative state was found to be stable in the gap.", "Counting from the valence-band top, the study from r²SCAN's energies, in the same gap, has (+2/+1) shallow, about 0.014 eV from the conduction-band bottom by a hydrogen-like model; (+1/0) shallow, under 0.01 eV from the conduction-band bottom by a hydrogen-like model.", "At a charge of +2, its 2 nearest Ta (at first 1.85 to 2.01 Å away) move about 0.35 Å outwards.", "In HSE06 some of the charge is in a band at a charge of +1, so that state is left out.", "No run was made at a negative charge, since the search stops where PBEsol shows no level of the defect's own for more electrons, so such a state isn't ruled out.", "These further numbers aren't settled. A state at a charge of +1 isn't counted, since some of the charge is in a band. If it is counted, then by HSE06's own states, at +2 and +1, (+2/+1) lies 0.02 eV inside the conduction band. The energy of so spread an electron depends on the cell. At its one k-point, the perfect crystal's lowest empty level lies 0.15 eV above the conduction-band bottom, and the electron gains up to 0.11 eV by exchange with itself."]}, "run_times": {"this_property": ["Our DFT code, r²SCAN single point (30 atoms, 24 k-points): 28 s on 4 vCPUs (AMD EPYC).", "Our DFT code, HSE06 single point (30 atoms, 24 k-points): 4.0 min on 16 vCPUs (AMD EPYC).", "Our DFT code, r²SCAN single point with band energies (30 atoms, 48 k-points, bands at 4 k-points): 46 s on 4 vCPUs (Intel Xeon 6975P-C).", "Our DFT code, r²SCAN DFPT Γ-point phonons, permittivity and Born charges with their ground state (30 atoms, 40 k-points, further k-points of its own for the field's response): 3.5 min on 16 vCPUs (AMD EPYC).", "Our DFT code, r²SCAN DFPT Γ-point phonons with their ground state (30 atoms, 144 k-points): 22 min on 16 vCPUs (AMD EPYC).", "pydefect, finite-size charge corrections, 12 runs: 2 to 4 s each on 4 vCPUs (AMD EPYC), summing to 36 s.", "Its runs, timed or not, include those on the perfect crystal, and the semilocal search for the defect's structures."]}}